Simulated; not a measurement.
{"formula": "Co2FeAl", "space_group": "P4/mmm", "property": "relaxed structure and formation energy", "method": {"name": "r²SCAN", "program": "dft", "known_error": "On magnetic metals in our tests, it missed measured formation enthalpies by 0.08 eV per atom and volumes by 2% on average. Its competing phases and elements may have used one too. Put on one zero, their energies agreed within 0.13 meV per atom in nine of ten, but about one magnetic run in fifty ended in another state."}, "notes": ["A learned potential took the relaxation's first steps, and DFT finished it. No distortion of lower symmetry was looked for, except any that an order of spins or orbitals brings, so the crystal may be unstable against one.", "The hull is built from a list of measured and predicted phases of these elements, in the same method. Most of those were relaxed by a learned potential and then loosely by DFT, which in a few left the potential's cell as it was.", "In our tests the cohesive energies of 22 transition metals missed by 0.4 eV per atom on average, and a compound carries its elements' errors in proportion.", "The states at the Fermi level are averaged over about 0.1 eV.", "r²SCAN puts the magnetic metals Cr, Fe and Co too low in energy beside many of their compounds, so one that has been made can seem unstable, most of all where that element is among its competing phases. In our tests, the formation energies of CoSb, Co₂P, Zr₂Co, HfCo₂, FeGe, FeSi and Cr₃Si lay about 0.1 to 0.2 eV per atom above measured ones, but those of Pt's alloys with Cr or Fe (CrPt₃, FePt, FePt₃ and Fe₃Pt) lay about as far below.", "r²SCAN can give a metal moments that are too large, or that the real one lacks, and can choose the wrong order."], "values": {"formation_energy_eV_per_atom": -0.363, "energy_above_hull_meV_per_atom": 31, "cohesive_energy_eV_per_atom": 4.79, "band_gap_eV": 0.0, "states_at_fermi_level_per_eV_per_atom": 0.21, "unenhanced_sommerfeld_coefficient_mJ_per_K2_per_mol_of_atoms": 0.49, "density_g_per_cm3": 7.33, "volume_Å3_per_atom": 11.37, "magnetic_order": "ferromagnetic", "kind_of_order_is_decided_in_this_method": true, "net_moment_μB_per_formula_unit": 5.01, "dimensions_of_bonding": 3, "is_polar": false, "nearest_neighbours_Å": {"Co–Al": 2.45, "Co–Fe": 2.45}, "neighbours": {"Co": "4 Fe at 2.45 Å, 4 Al at 2.45 Å and 6 Co (4 at 2.82 and 2 at 2.87 Å)", "Fe": "8 Co at 2.45 Å, 4 Al at 2.82 Å and 2 Fe at 2.87 Å", "Al": "8 Co at 2.45 Å, 4 Fe at 2.82 Å and 2 Al at 2.87 Å"}, "lowest_mixture_of_other_formulas": [{"formula": "Fe3Co4Al", "space_group": "P4/mmm", "share_of_atoms": 0.667, "formation_energy_eV_per_atom": -0.31, "structure_is_from": "Alexandria"}, {"formula": "CoAl", "space_group": "Pm-3m", "share_of_atoms": 0.333, "formation_energy_eV_per_atom": -0.537, "structure_is_from": "the Materials Project"}], "energy_above_that_mixture_meV_per_atom": 23}, "measured": ["Measured on Co2FeAl (alloy, Pm-3m): formation enthalpy -90 kJ/mol (298 K, high-temperature direct synthesis calorimetry).", "Measured on Co2FeAl (Heusler, Fm-3m): saturation moment per atom 1.24 μB.", "Measured on Co2FeAl (Heusler, Fm-3m): saturation moment per atom 1.3 μB (polycrystal, 4.2 K, SQUID magnetometry).", "Measured on FeCo2Al (Fm-3m): saturation moment per atom 1.35 μB (polycrystal, 4.2 K, SQUID magnetometry)."], "structure": {"cell": {"a": 3.983, "c": 2.865}, "sites": [["Co", "2e", 0, 0.5, 0.5], ["Fe", "1a", 0, 0, 0], ["Al", "1c", 0.5, 0.5, 0]], "relaxed_in": "r²SCAN", "before_relaxation": {"source": "a calculated one from the Open Quantum Materials Database", "space_group": "P4/mmm", "cell": {"a": 3.976, "c": 2.894}, "sites": [["Co", "2e", 0, 0.5, 0.5], ["Fe", "1a", 0, 0, 0], ["Al", "1c", 0.5, 0.5, 0]]}}, "notes_on_the_results": {"notes": ["The formation energy is relative to ferromagnetic fcc Co (lower in r²SCAN than its usual form), ferromagnetic bcc Fe and fcc Al.", "The crystal lies 31 meV per atom above another structure of this formula, one from the Materials Project in space group Fm-3m. That structure has a formation energy of −0.393 eV per atom and 11.3 Å³ per atom, and is listed with 4 atoms in its primitive cell. On its own mesh of k-points, that structure's gap is zero in r²SCAN. The Materials Project or the COD lists a sample in that space group."]}, "run_times": {"relaxation_and_ground_state": ["The learned potential PET-OMat, first guess at the structure, which DFT may not use (4 atoms): 9 s on 4 vCPUs (AMD EPYC).", "r²SCAN single point, 10 runs: from 6 s (4 atoms, 180 k-points, spin-polarised) to 18 s (8 atoms, 504 k-points, spin-polarised, light settings) on 4 vCPUs (AMD EPYC), summing to 1.7 min.", "r²SCAN single point, 3 runs (spin-polarised): from 8 s (8 atoms, 8×8×8 k-mesh, light settings) to 12 s (8 atoms, 980 k-points) on 16 vCPUs (AMD EPYC), summing to 29 s.", "r²SCAN relaxation (4 atoms, 784 k-points, spin-polarised, 7 steps): 15 s on 4 vCPUs (AMD EPYC).", "r²SCAN relaxation, 3 runs (spin-polarised, 6 steps): from 7 s (8 atoms, 392 k-points) to 13 s (4 atoms, 4,608 k-points) on 16 vCPUs (AMD EPYC), summing to 31 s.", "r²SCAN single point, 3 runs (spin-polarised, light settings): from 22 s (4 atoms, 900 k-points) to 2.2 min (8 atoms, 504 k-points) on 4 vCPUs (AMD EPYC), summing to 3.8 min.", "r²SCAN single point with band energies (4 atoms, 4,608 k-points, bands at 405 k-points, spin-polarised): 9 s on 16 vCPUs (AMD EPYC).", "Together these used 42 vCPU-minutes."]}}